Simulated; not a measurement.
{"property": "core-level binding energies and their shifts (XPS)", "surface": "α-cristobalite SiO₂(101) with 4.9 single silanols per nm²", "species": "What this step leaves on the surface.", "step": "Ligand swap with a co-reactant, on α-cristobalite SiO₂(101) with 4.9 single silanols per nm²: first SbCl₃ binds at O–H and loses Cl as HCl; and in this step Se(SiMe₃)₂ binds to the grafted group, whose Cl leaves with one SiMe₃", "equation": "O–SbCl₂* + Se(SiMe₃)₂ → O–SbCl(Se(SiMe₃))* + SiMe₃Cl", "notation": "A star marks what is bound to the surface. The atoms before a grafted atom count the surface's hydrogens that its ligands have taken, and it may be bonded to more. SiMe₃ is trimethylsilyl.", "molecules": ["SbCl₃, antimony trichloride", "Se(SiMe₃)₂, bis(trimethylsilyl)selenium"], "structure_from": "r²SCAN+rVV10 in our DFT code relaxed it, after a search with a learned potential. In that functional the step's energy is -0.68 eV, where a negative one is downhill. That doesn't show that the step occurs, and the product may have lower forms.", "series": ["Core levels after a step on α-cristobalite SiO₂(101) with 4.9 single silanols per nm²: first MCl₃ binds at O–H and loses Cl as HCl; and in this step Se(SiMe₃)₂ binds to the grafted group, whose Cl leaves with one SiMe₃, changing the central atom M", "Core levels after a step on α-cristobalite SiO₂(101) with 4.9 single silanols per nm²: first SbL₃ binds at O–H and loses L as HL; and in this step Se(SiMe₃)₂ binds to the grafted group, whose L leaves with one SiMe₃, changing the ligand L", "Core levels after a step on α-cristobalite SiO₂(101) with 4.9 single silanols per nm²: first SbCl₃ binds at O–H and loses Cl as HCl; and in this step a molecule binds to the grafted group, whose Cl leaves with one SiMe₃, changing the molecule"], "slab": "The slab was cut from the bulk crystal, with two sheets of tetrahedra. Its lowest layers are held at the bulk's places, and their cut bonds are capped with H. Its top was annealed with the learned potential PET-MAD-S 1.6, and r²SCAN+rVV10 then chose among several forms. Here its cell has 64 O, 33 Si, 24 H, Sb, Cl, Se and 3 C in all, on 1.63 nm², which makes 0.61 of the added species per nm².", "definition": "A binding energy is the energy that takes one electron out of that atom's core shell, with the other electrons relaxed and the nuclei held, as in the main line of an X-ray photoelectron spectrum (XPS). It counts from the clean face's vacuum level, with the substrate's own lines held where they are on the clean face, as spectra are aligned in practice. A measured spectrum counts from the sample's Fermi level, and so lies several eV lower, so it's the distances between the lines here, the substrate's included, that compare with one. A shift is this line less the other, so that a positive one is a higher binding energy. Its initial-state part is the change in the depth of the shell's Kohn–Sham level without a hole, and its final-state part is the rest, which is negative where the hole is better screened. Satellites, multiplets and vibrations are left out.", "method": "Plane-wave PAW DFT in VASP 6.6.1, in r²SCAN, HSE06 and PBEsol, all on that one structure, with a cutoff of 450 eV, real-space projectors, Gaussian smearing of 0.05 eV, the Γ point, and the Coulomb kernel cut off across the vacuum. The PAW files are O, Si_GW, H, Sb_d_GW, Cl_GW, Se_GW and C. Each energy is the difference of two self-consistent total energies, with and without the hole (ΔSCF). The hole is spherical and has no spin, and the rest of the core is frozen. The runs have no spin. The electron leaves the slab. Our own classical correction turns the thin slab, with a hole in every cell, into a thick solid with one hole. It treats the hole as a charge in a layered dielectric (after Komsa and Pasquarello, Phys. Rev. Lett. 110, 095505, 2013), whose permittivity is the slab's own answer to a field in r²SCAN. With a hole the bands' fillings are held, with few or no empty bands, so VASP's warnings of too few bands and of their order are expected. The energy is minimised until a step gains under 3 meV, or for at most 16 steps (twice, if those still gain over 30), in PBEsol from the ground state's orbitals, and then in each other functional from the last one's. That aims at the state which grows out of the ground state, though where the hole pulls an empty level down, electrons can drift into it. Charges are Bader's, from critic2, and count the hole's own. They're only a rough guide to a shift, since a hole makes its atom's basin swell, and the border between two atoms of one element moves easily. So a species' gain of Bader electrons overstates what the hole draws from the slab, most of all where its atom is bonded to the surface. A bond here is a distance within about 0.4 Å of the sum of two covalent radii. For H that is 0.3 Å, so a line's fragment may be named without an H that bridges to the surface.", "scale": "The calculation gives only differences, so each functional is made to match one measured line of each element, which no shift depends on: Sb 3d5/2 at 528.2 eV from the Fermi level in antimony (as given by the X-Ray Data Booklet), with HSE06 made to match r²SCAN on SbH3 gas instead; Si 2p3/2 at 107.1 eV in SiH4 gas (our estimate from the 107.3 eV that Ozaki et al., 2016 give for Si 2p, which we take for the doublet's centre); Se 3d5/2 at 53.1 eV from the Fermi level in 2H-NbSe₂ (as given by Merentsov et al., 2023), with HSE06 made to match r²SCAN on H2Se gas instead; Cl 2p3/2 at 207.39 eV in HCl gas (as given by Beach, 1985); C 1s at 290.84 eV in CH4 gas (as given by Wang and Chong, 2025); O 1s at 539.9 eV in H2O gas (as given by Ozaki et al., 2016). ", "known_errors": "Our lab check was on OH, water and small molecules on oxides, half of them on TiO₂. r²SCAN missed 14 measured shifts between two lines of one element in one sample by 0.30 eV on average, or 11% of their mean size (HSE06 by 0.31 eV and PBEsol by 0.29 eV), and by 1.1 at most, and had the right sign in 14 of the 14 of 0.2 eV or more. It missed 4 distances between lines of unlike elements by 0.34 eV on average, or 0.16% (HSE06 by 0.26 eV and PBEsol by 0.53 eV), and by 0.5 at most. That met our own marks. It had no case like this one, with such a species on this sort of substrate, so these values' errors may be larger. The scale of Sb and Se is set in a metallic crystal, and carries over to other materials less well. On such scales r²SCAN's binding energies of gases were off from measurements by -0.1 to +0.1 eV for Sn, -1.2 to -0.3 eV for Ti, -1.1 to -0.3 eV for Cr, +0.3 to +0.4 eV for Fe and +0.2 to +0.9 eV for Co (at most 0.3%), and no other element was tested. A distance between such a line and another element's has that error too, and shifts between like compounds should be surer. On the molecules by which we chose the PAW files, r²SCAN's shifts differed on average from those of all-electron PySCF, whose whole core relaxes, by 0.01 eV for Sb (0%; 3 molecules; 0.03 eV in the final-state part alone), 0.18 eV for Si (7%; 6 molecules; 0.11 eV in the final-state part alone), 0.03 eV for Se (2%; 2 molecules; 0.03 eV in the final-state part alone), 0.09 eV for Cl (3%; 7 molecules; 0.03 eV in the final-state part alone), 0.05 eV for C (1%; 10 molecules; 0.03 eV in the final-state part alone) and 0.03 eV for O (2%; 8 molecules; 0.05 eV in the final-state part alone). In tests on a few insulators and semiconductors, a line moved by 0.03 eV on average and 0.16 at most with the holes twice as far apart, at the same coverage (21 holes, in PBEsol); by 0.03 eV on average and 0.10 at most with a thicker slab (9 holes, in PBEsol); by 0.01 eV on average and 0.08 at most with a finer k-mesh (15 holes, in PBEsol); by 0.03 eV on average and 0.13 at most with a cutoff of 600 eV and exact projectors (9 holes, in r²SCAN). Between our thin slabs of one compound, the distance of the substrate's own lines from each other varies by up to about 0.4 eV (0.7 in SrTiO₃). No shift of a surface species from a free molecule was checked against measurements, and such a one also has the error of the face's vacuum level. The lines are for this coverage, and include the field of the species in the other cells. In three PBEsol tests outside metals, a quarter of the coverage moved a line by 0.14 to 0.37 eV, or 14 to 27% of the species' change to the vacuum level. A line also depends on its structure: bonds 0.02 Å shorter moved one molecule's Hf 4f by 0.22 eV.", "substrate": {"about": "Its own lines are of a hole on one atom near the clean slab's middle, which is only 4 Å under its outermost atoms, moved by their initial-state shifts to the mean of that element's atoms there.", "binding_energy_eV": {"Si 2p3/2": {"r²SCAN": 108.64, "HSE06": 108.69, "PBEsol": 108.4}, "O 1s": {"r²SCAN": 537.97, "HSE06": 537.95, "PBEsol": 537.94}}, "electronic_permittivity_in_the_slab's_middle_in_r²SCAN": 2.2, "change_of_the_vacuum_level_from_the_clean_face's_in_r²SCAN_eV": -0.16}, "lines": [{"line": "Sb 3d5/2", "atom": "Sb1", "which_is": "Sb in C3H9ClSbSeSi, bonded to Cl and Se, and to O of the surface", "atoms_like_it_with_itself": 1, "bond_lengths_ang": {"Cl": [2.42], "Se": [2.56], "surface O": [1.96]}, "height_over_the_clean_face's_outermost_heavy_atom_ang": 1.2, "doubt": "Its energy was slow to settle, probably as electrons drifted into a level that the hole pulls down. So every functional's value may include some or all of that transfer, and a measured line may be split, or lie higher. ", "binding_energy_eV": {"r²SCAN": 535.97, "HSE06": 536.11, "PBEsol": 535.88}, "in_r²SCAN": {"bader_charge_without_and_with_the_hole_e": [1.61, 1.75], "species'_gain_of_bader_electrons_with_the_hole": 0.23, "correction_for_the_hole's_images_already_included_eV": 2.2}}, {"line": "Si 2p3/2", "atom": "Si2", "which_is": "Si in C3H9ClSbSeSi, bonded to 3 C and Se", "atoms_like_it_with_itself": 1, "bond_lengths_ang": {"C": [1.86, 1.86, 1.87], "Se": [2.33]}, "height_over_the_clean_face's_outermost_heavy_atom_ang": 2.4, "doubt": "Its energy was slow to settle, probably as electrons drifted into a level that the hole pulls down. So every functional's value may include some or all of that transfer, and a measured line may be split, or lie higher. ", "binding_energy_eV": {"r²SCAN": 105.91, "HSE06": 105.95, "PBEsol": 105.94}, "shifts": [{"from": "the substrate's own line", "eV": {"r²SCAN": -2.73, "HSE06": -2.74, "PBEsol": -2.47}, "initial-state_part_in_r²SCAN_eV": -1.91, "final-state_part_in_r²SCAN_eV": -0.82}, {"from": "free Se(SiMe3)2's Si bonded to 3 C and Se", "eV": {"r²SCAN": -0.13, "HSE06": -0.12, "PBEsol": -0.1}, "initial-state_part_in_r²SCAN_eV": 0.44, "final-state_part_in_r²SCAN_eV": -0.57}], "in_r²SCAN": {"bader_charge_without_and_with_the_hole_e": [2.67, 1.56], "species'_gain_of_bader_electrons_with_the_hole": 0.09, "correction_for_the_hole's_images_already_included_eV": 2.28}}, {"line": "Se 3d5/2", "atom": "Se3", "which_is": "Se in C3H9ClSbSeSi, bonded to Si and Sb", "atoms_like_it_with_itself": 1, "bond_lengths_ang": {"Si": [2.33], "Sb": [2.56]}, "hydrogen_bonds": ["accepted from O, 2.72 Å from the H"], "height_over_the_clean_face's_outermost_heavy_atom_ang": 2.1, "doubt": "Its energy was slow to settle, probably as electrons drifted into a level that the hole pulls down. So every functional's value may include some or all of that transfer, and a measured line may be split, or lie higher. ", "binding_energy_eV": {"r²SCAN": 59.9, "HSE06": 59.94, "PBEsol": 59.72}, "shifts": [{"from": "free Se(SiMe3)2's Se bonded to 2 Si", "eV": {"r²SCAN": 0.02, "HSE06": 0.04, "PBEsol": 0.03}, "initial-state_part_in_r²SCAN_eV": 0.94, "final-state_part_in_r²SCAN_eV": -0.92}], "in_r²SCAN": {"bader_charge_without_and_with_the_hole_e": [-0.96, -0.54], "species'_gain_of_bader_electrons_with_the_hole": 0.15, "correction_for_the_hole's_images_already_included_eV": 2.23}}, {"line": "Cl 2p3/2", "atom": "Cl4", "which_is": "Cl in C3H9ClSbSeSi, bonded to Sb", "atoms_like_it_with_itself": 1, "bond_lengths_ang": {"Sb": [2.42]}, "height_over_the_clean_face's_outermost_heavy_atom_ang": 2.3, "doubt": "Its energy was slow to settle, probably as electrons drifted into a level that the hole pulls down. So every functional's value may include some or all of that transfer, and a measured line may be split, or lie higher. ", "binding_energy_eV": {"r²SCAN": 204.44, "HSE06": 204.43, "PBEsol": 204.48}, "in_r²SCAN": {"bader_charge_without_and_with_the_hole_e": [-0.61, 0.06], "species'_gain_of_bader_electrons_with_the_hole": 0.14, "correction_for_the_hole's_images_already_included_eV": 2.23}}, {"line": "C 1s", "atom": "C5", "which_is": "C in C3H9ClSbSeSi, bonded to 3 H and Si", "atoms_like_it_with_itself": 3, "bond_lengths_ang": {"H": [1.09, 1.09, 1.09], "Si": [1.86]}, "height_over_the_clean_face's_outermost_heavy_atom_ang": 4.1, "doubt": "Its energy was slow to settle, probably as electrons drifted into a level that the hole pulls down. So every functional's value may include some or all of that transfer, and a measured line may be split, or lie higher. ", "binding_energy_eV": {"r²SCAN": 289.47, "HSE06": 289.49, "PBEsol": 289.53}, "shifts": [{"from": "free Se(SiMe3)2's C bonded to 3 H and Si", "eV": {"r²SCAN": -0.3, "HSE06": -0.29, "PBEsol": -0.29}, "initial-state_part_in_r²SCAN_eV": 0.23, "final-state_part_in_r²SCAN_eV": -0.53}], "in_r²SCAN": {"bader_charge_without_and_with_the_hole_e": [-0.67, -1.41], "species'_gain_of_bader_electrons_with_the_hole": 0.09, "range_of_the_like_atoms'_initial-state_shifts_from_this_one_eV": [-0.12, 0.11], "correction_for_the_hole's_images_already_included_eV": 2.4}}, {"line": "O 1s", "atom": "O6", "which_is": "surface O bonded to Si, and to Sb of the species", "atoms_like_it_with_itself": 1, "bond_lengths_ang": {"Si": [1.6], "species Sb": [1.96]}, "height_over_the_clean_face's_outermost_heavy_atom_ang": -0.4, "doubt": "Its energy was slow to settle, probably as electrons drifted into a level that the hole pulls down. So every functional's value may include some or all of that transfer, and a measured line may be split, or lie higher. ", "binding_energy_eV": {"r²SCAN": 536.8, "HSE06": 536.75, "PBEsol": 536.82}, "shifts": [{"from": "the substrate's own line", "eV": {"r²SCAN": -1.17, "HSE06": -1.2, "PBEsol": -1.12}, "initial-state_part_in_r²SCAN_eV": -0.33, "final-state_part_in_r²SCAN_eV": -0.84}], "in_r²SCAN": {"bader_charge_without_and_with_the_hole_e": [-1.47, -0.86], "correction_for_the_hole's_images_already_included_eV": 2.11}}], "agreement_of_the_functionals": {"shifts_whose_sign_they_agree_on": 4, "shifts_whose_sign_they_disagree_on": 0, "other_shifts_within_0.1_eV_of_zero_in_one_or_more": 1, "their_mean_span": "0.08 eV, or 10% of the shifts' mean size"}, "clean_face's_top_atoms'_binding_energies_in_r²SCAN_eV": ["O bonded to H and Si, 0.3 Å deep: 538.52", "Si bonded to 4 O, 1.4 Å deep: 108.74", "O bonded to 2 Si, 1.3 Å deep: 538.13", "Si bonded to 4 O, 1.8 Å deep: 108.64", "O bonded to 2 Si, 1.9 Å deep: 538.04", "Si bonded to 4 O, 2.3 Å deep: 108.73", "O bonded to 2 Si, 2.9 Å deep: 537.98", "Si bonded to 4 O, 2.9 Å deep: 108.63"], "structure": {"about": "In Å, with z along the outward normal. The atoms with lines are numbered, and the rest of the species and the slab's nearest atoms follow.", "cell_ang": [[12.857, 0.0, 0.0], [-2.052, 12.692, 0.0], [0.0, 0.0, 24.0]], "atoms": ["Sb1 0.00 0.00 0.00", "Si2 -1.51 -3.43 1.21", "Se3 0.54 -2.35 0.86", "Cl4 -2.13 0.45 1.06", "C5 -2.13 -2.94 2.89", "O6 -0.94 -0.55 -1.63", "C -2.75 -3.04 -0.12", "C -0.99 -5.22 1.18", "H -2.32 -1.86 2.94", "H -1.42 -3.20 3.67", "H -3.07 -3.46 3.10", "H -3.05 -1.99 -0.10", "H -2.37 -3.27 -1.11", "H -3.65 -3.64 0.04", "H -0.23 -5.43 1.93", "H -1.86 -5.85 1.40", "H -0.61 -5.51 0.20", "Si -0.99 -1.28 -3.04", "O -1.27 -5.03 -2.52", "O -0.39 -0.27 -4.16", "O -2.50 -1.71 -3.44", "O -0.14 -2.67 -3.06", "H 2.07 -3.65 -0.97", "H -1.87 2.55 -0.83", "O 2.63 -0.41 -1.18", "O -2.93 -6.68 -1.18", "O -6.34 -3.48 -1.08", "H -2.50 -7.52 -0.97", "O -3.85 -5.12 -2.99", "Si -2.56 -6.00 -2.61", "O -4.98 -1.84 -2.54", "O -1.00 2.88 -1.09", "H 2.92 -1.33 -1.11", "Si 0.36 1.17 -4.08", "O 1.53 1.15 -2.96", "Si -0.27 -4.21 -3.51", "O -3.84 0.49 -3.11", "H -4.61 1.96 -0.77", "H -6.90 -4.25 -0.96", "O -0.66 2.35 -3.69", "O 2.81 -3.64 -1.59"]}, "run_times": ["the ground state of a slab in VASP, in PBEsol and then r²SCAN and then HSE06, with its answer to a field (127 atoms): 5,194 s on 16 vCPUs (AMD EPYC).", "a core hole of a slab in VASP, in PBEsol and then r²SCAN and then HSE06, 6 runs (127 atoms): 1,484 to 2,727 s each on 16 vCPUs (AMD EPYC, Intel Xeon)."]}